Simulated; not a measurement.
{"formula": "Sc3Ir2Cu", "space_group": "P4/mmm", "property": "electric field gradients and quadrupole couplings", "method": {"name": "r²SCAN", "program": "dft", "known_error": "These runs use's own PAW data, which differ from the ground state's."}, "notes": ["The gradients are for atoms at rest. Vzz is the tensor's principal value of largest size. A coupling is the size of eQVzz/h, for the isotope's tabulated quadrupole moment Q (Stone, IAEA, INDC(NDS)-0833, 2021). A site's number counts its element's sites in the structure's order.", "Spin–orbit coupling is left out, which can move the gradients at and beside Ir. In our tests it moved some heavy elements' by next to nothing, and Bi's in Bi₂Se₃ by over half."], "caution": "Some of these results are doubtful; see the notes after them.", "values": {"sites": {"Sc1": {"Vzz_1e21_V_per_m2": -0.99, "asymmetry": 0.0, "isotope": "45Sc", "quadrupole_coupling_size_MHz": 5.25, "highest_NQR_line_MHz": 1.12}, "Sc2": {"Vzz_1e21_V_per_m2": -0.98, "asymmetry": 0.0, "isotope": "45Sc", "quadrupole_coupling_size_MHz": 5.19, "highest_NQR_line_MHz": 1.11}, "Ir": {"Vzz_1e21_V_per_m2": 5.39, "asymmetry": 0.0, "Vzz_axis": "along c", "isotope": "191Ir", "quadrupole_coupling_size_MHz": 106, "highest_NQR_line_MHz": 53.2}, "Cu": {"Vzz_1e21_V_per_m2": 0.75, "asymmetry": 0.0, "isotope": "63Cu", "quadrupole_coupling_size_MHz": 3.97, "highest_NQR_line_MHz": 1.99}}}, "structure": {"cell": {"a": 3.173, "c": 9.969}, "sites": [["Sc", "1a", 0, 0, 0], ["Sc", "2g", 0, 0, 0.33], ["Ir", "2h", 0.5, 0.5, 0.1672], ["Cu", "1d", 0.5, 0.5, 0.5]], "relaxed_in": "r²SCAN", "starting_structure": "a calculated one from the Alexandria database"}, "ground_state": {"method": "r²SCAN", "program": "dft", "energy_above_hull_meV_per_atom": 16, "magnetic_order": "none"}, "notes_on_the_results": {"notes": ["At Ir, a coarser mesh of k-points changes the gradient by 7%.", "By Löwdin's projections in the DFT code, Ir's d orbitals hold 8.12 electrons, and dxy + dx²−y² − (dxz + dyz)/2 − dz² is −0.06, with z along the axis of Vzz. These counts move charge from anions to cations, so they compare only between sites with like neighbours, and to about 0.03 electron. A positive imbalance makes Vzz more positive, but uneven p orbitals, which aren't counted, often outweigh it.", "The gradient at Ir is less sure than the known error says.", "At Sc1, Sc2 and Cu, a coarser mesh of k-points may change the gradient by up to a quarter, or by 0.04 × 10²¹ V/m² where it is small."]}, "run_times": {"this_property": ["r²SCAN single point with electric field gradients (6 atoms, 3,888 k-points): 47 s on 4 vCPUs (Intel Xeon).", "r²SCAN single point with electric field gradients on a coarser k-mesh as a check (6 atoms, 1,800 k-points): 28 s on 4 vCPUs (Intel Xeon).", "r²SCAN single point (6 atoms, 864 k-points): 21 s on 4 vCPUs (Intel Xeon).", "Together these used 6.4 vCPU-minutes."]}}